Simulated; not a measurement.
{"formula": "CdZnSe2", "space_group": "P-4m2", "property": "lattice thermal conductivity", "of": {"temperature_K": 300}, "method": {"name": "the phonons' Boltzmann equation with three-phonon, four-phonon and isotope scattering, and wave-like tunnelling between branches, on forces from r²SCAN+rVV10", "program": "The DFT code, phono3py 4.13 and FourPhonon 1.3, with our own scripts for the force constants", "known_error": "In our test of r²SCAN near 300 K on 44 crystals that are bonded in three dimensions, it lay typically 13% above single crystals' measured values and 50% above polycrystals', and one in ten was off by a factor of 2."}, "notes": ["Cd and Zn are ordered here on sites with like surroundings, over which a real sample may mix them at random. The conductivity is the ordered model's. Scattering by disorder is left out, so the disordered alloy's may be several times lower, above all where it mixes unlike masses.", "The conductivity is a mean over directions, for the perfect lattice as it is at 0 K, whether or not that survives to this temperature.", "The force constants were fitted to the forces in 128 randomly displaced supercells, with Born charges found by perturbation theory with r²SCAN.", "The strongest bonds set the cubic forces' share, which says little of a loosely held atom.", "The carriers' medians are weighted by the heat that each mode carries, and that of the free path needn't be the product of the other two. These medians follow whichever modes still carry the heat, so more scattering can raise them.", "Branches are counted from the lowest at each wavevector.", "The phonons' mesh has 3,757 wavevectors, and a listed mode's share of the heat is that of all its equivalent wavevectors together. The modes nearest Γ also stand for the longer waves that the mesh misses, so their shares, and those of the lowest frequencies, depend on the mesh. The four-phonon rates are sampled at random, so the lifetime and share of a mode that is scattered mostly that way can be far off.", "Tunnelling between branches is in the conductivity, and is left out of the shares of the heat and of the medians. Tunnelling isn't calculated again for any figure in grains, with one isotope or without four-phonon scattering.", "The grains' walls are taken to scatter every phonon.", "Wavevectors q are in the reciprocal axes of the conventional cell.", "The remaining notes are on the crystal's structure and ground state.", "The gap in r²SCAN+rVV10 is typically 20 to 30% too narrow, by our tests."], "structure": {"cell": {"a": 4.125, "c": 5.939}, "sites": [["Cd", "1a", 0, 0, 0], ["Zn", "1c", 0.5, 0.5, 0.5], ["Se", "2g", 0, 0.5, 0.2739]], "relaxed_in": "r²SCAN+rVV10", "starting_structure": "a calculated one from the Materials Project"}, "values": {"conductivity_W_per_m_K": 6.6, "conductivity_by_axis_W_per_m_K": {"a": 6.9, "b": 6.9, "c": 6.0}, "isotopically_pure_conductivity_W_per_m_K": 6.8, "conductivity_in_100_nm_grains_W_per_m_K": 3.5, "lattice_thermal_diffusivity_mm2_per_s": 4.2, "isochoric_heat_capacity_MJ_per_m3_K": 1.57, "heat_carriers": {"median_free_path_nm": 96, "median_speed_km_per_s": 1.9, "median_lifetime_ps": 51, "percent_of_heat_capacity_that_carries_half_the_heat": 1.1}, "frequency_below_which_heat_is_carried_cm-1": {"50%": 33, "90%": 83}, "percent_of_heat_by_frequency_cm-1": {"0 to 20": 25, "20 to 40": 38, "40 to 60": 17, "60 to 80": 9, "80 to 100": 5, "100 to 120": 3, "over 120": 3}, "percent_of_heat_by_branch": {"1": 27, "2": 29, "3": 23, "4": 6, "5": 12, "6": 1, "7 to 12": 1}, "modes_that_carry_the_most_heat": [{"branch": 3, "at": "q = (1/17, 0, 0)", "equivalent_wavevectors": 4, "frequency_cm-1": 19, "speed_km_per_s": 4.0, "lifetime_ps": 230, "percent_of_heat": 4.8}, {"branch": 3, "at": "q = (1/17, 0, 1/13)", "equivalent_wavevectors": 8, "frequency_cm-1": 28, "speed_km_per_s": 4.2, "lifetime_ps": 84, "percent_of_heat": 3.2}, {"branch": 3, "at": "q = (1/17, 1/17, 1/13)", "equivalent_wavevectors": 8, "frequency_cm-1": 31, "speed_km_per_s": 3.8, "lifetime_ps": 89, "percent_of_heat": 2.4}, {"branch": 3, "at": "q = (0, 0, 1/13)", "equivalent_wavevectors": 2, "frequency_cm-1": 17, "speed_km_per_s": 3.8, "lifetime_ps": 220, "percent_of_heat": 1.8}, {"branch": 2, "at": "q = (1/17, 0, 1/13)", "equivalent_wavevectors": 8, "frequency_cm-1": 11, "speed_km_per_s": 1.8, "lifetime_ps": 240, "percent_of_heat": 1.6}, {"branch": 1, "at": "q = (1/17, 0, 1/13)", "equivalent_wavevectors": 8, "frequency_cm-1": 11, "speed_km_per_s": 1.7, "lifetime_ps": 260, "percent_of_heat": 1.5}, {"branch": 3, "at": "q = (1/17, 1/17, 0)", "equivalent_wavevectors": 4, "frequency_cm-1": 25, "speed_km_per_s": 3.6, "lifetime_ps": 100, "percent_of_heat": 1.5}, {"branch": 2, "at": "q = (2/17, 1/17, 1/13)", "equivalent_wavevectors": 16, "frequency_cm-1": 23, "speed_km_per_s": 2.2, "lifetime_ps": 88, "percent_of_heat": 1.4}], "heat_capacity_weighted_anharmonic_linewidth_percent_of_frequency": 1.9, "cubic_forces_at_classical_thermal_displacements_percent_of_harmonic": 22, "four_phonon_percent_of_heat_carrying_phonons_scattering": 20, "tunnelling_percent_of_conductivity": 1}, "ground_state": {"method": "r²SCAN+rVV10", "program": "dft", "energy_above_hull_meV_per_atom": 14, "magnetic_order": "none"}, "notes_on_the_results": {"notes": ["The conductivity would be 28% higher without four-phonon scattering, and 2% lower in the relaxation-time approximation.", "Our own correction for the longest sound waves, which phono3py's mesh samples poorly, gives 10% of the conductivity.", "A separate calculation of its harmonic spectrum, by frozen waves, found no imaginary mode at its own wavevectors.", "The remaining notes are on the crystal's structure and ground state.", "Another structure of this formula, one built by analogy in space group I-42d, lies 10 meV per atom below the crystal."]}, "run_times": {"this_property": ["Drawing of randomly displaced supercells: 1 s on 4 vCPUs (AMD EPYC).", "r²SCAN+rVV10 single point, 40 runs: from 7 s (32 atoms, 2×2×2 k-mesh) to 28 s (32 atoms, 3×3×3 k-mesh) on 16 vCPUs, summing to 8.3 min.", "r²SCAN+rVV10 single point, 92 runs: from 7 s (16 atoms, 2×2×2 k-mesh) to 32 s (24 atoms, 12 k-points) on 4 vCPUs (AMD EPYC), summing to 32 min.", "r²SCAN DFPT permittivity and Born charges with their ground state (4 atoms, 216 k-points, 1,000-point k-mesh for the density and further k-points of its own for the field's response): 58 s on 4 vCPUs (AMD EPYC).", "phono3py and FourPhonon, phonon Boltzmann transport with three-phonon scattering and randomly sampled four-phonon processes, after a fit of force constants to given forces (4 atoms, 3,757 three-phonon q-points): 2.7 min on 16 vCPUs (AMD EPYC).", "Together these used 5.2 vCPU-hours."]}}